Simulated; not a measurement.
{"formula": "Sb2Te3", "space_group": "R-3m", "property": "a calculation that gave no result", "of": "relaxed structure and ground state", "method": {"name": "B3LYP", "program": "dft", "in_general": "The crystal is relaxed with density functional theory in a plane-wave PAW code, using B3LYP, a hybrid functional that was fitted to molecules, with a fifth of exact exchange, with spin. DFT starts from a learned potential's guess (PET-MAD or PET-OMat) where that lies near the starting structure, and from the starting structure too where the guess goes far. A few collinear magnetic orders are tried wherever a moment survives, and the relaxation keeps the starting symmetry unless such an order lowers it. All this is at 0 K, for perfectly ordered crystals, without zero-point energy, spin–orbit coupling, a Hubbard U or long-range dispersion forces. Here r²SCAN relaxes each crystal first and searches its magnetic orders. B3LYP then relaxes it again on a coarser k-mesh, and its energy is corrected to the usual mesh by the change that r²SCAN shows between the two. In HSE06, where we tested it, that leaves an error of about 2 meV per atom in an insulator, and up to 20 in a metal. Where both functionals give a crystal no moments and a gap of over 0.15 eV, and r²SCAN shows that the coarser mesh displaces its structure, that is corrected in the same way."}, "notes": ["Its times may leave out other runs that it had begun."], "structure": {"relaxed_in": null, "starting_structure": "a measured one from the Crystallography Open Database", "before_relaxation": {"space_group": "R-3m", "cell": {"a": 4.264, "c": 30.458}, "sites": [["Sb", "6c", 0, 0, 0.3988], ["Te", "3a", 0, 0, 0], ["Te", "6c", 0, 0, 0.2128]]}}, "notes_on_the_results": {"notes": ["Elemental Sb couldn't be calculated in B3LYP, for the formation energy, and our set-up then gave none of the crystal's values."]}}